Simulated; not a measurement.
{"formula": "SrCuScSe3", "space_group": "P2_1/m", "property": "point defect", "of": {"defect": "F on Se's site", "site": ["Se", "2e", 0.5533, 0.25, 0.8432]}, "method": {"name": "HSE06 supercell at one k-point, with the atoms held where r²SCAN left them after a search in PBEsol, and corrected for its size", "program": "VASP 6.6.1, with our DFT code for the band gap and the permittivities, and pydefect 0.10.1 for the correction"}, "notes": ["Only the nearest neighbours are listed, so longer bonds may be left out.", "A shallow level's depth isn't the hybrid's own, since the model takes its mass and permittivity from the study in r²SCAN.", "The remaining notes are on the crystal's structure and ground state.", "r²SCAN puts Cu's and Ag's filled d levels too high, so such a compound's gap is typically 0.6 to 1.1 eV too narrow, and can close."], "caution": "Some of these results are doubtful; see the notes after them.", "structure": {"cell": {"a": 8.25, "b": 3.975, "c": 8.936, "beta": 105.5}, "sites": [["Sr", "2e", 0.1986, 0.25, 0.2465], ["Cu", "2e", 0.0796, 0.25, 0.5853], ["Sc", "2e", 0.676, 0.25, 0.1618], ["Se", "2e", 0.1067, 0.25, 0.8649], ["Se", "2e", 0.5533, 0.25, 0.8432], ["Se", "2e", 0.7656, 0.25, 0.4726]], "relaxed_in": "r²SCAN", "starting_structure": "a calculated one from the Open Quantum Materials Database"}, "values": {"host_band_gap_eV": 1.3, "stable_charges": [1, 0], "transition_levels": [{"charges": "+1/0", "above_valence_band_eV": 1.27, "below_conduction_band_eV": 0.03, "kind": "shallow donor"}]}, "ground_state": {"method": "r²SCAN", "program": "our DFT code", "energy_above_hull_meV_per_atom": 6, "magnetic_order": "none"}, "notes_on_the_results": {"notes": ["Charges from +1 to −1 were calculated, in a supercell of 48 atoms whose images lie 10.4 Å apart. There, at one mean-value k-point, away from Γ, VASP relaxed 13 defect structures with PBEsol, and then, with r²SCAN, the best at each charge that the defect held. A relaxation stops, often at its first step in the second functional, once it is predicted to gain under 4 meV more in the first or 8 meV in the second, and that gain is counted. One that runs out of steps may have up to 50 meV left. The size correction (after Kumagai and Oba) uses a static permittivity of 12.4 to 18.1 by axis. Of three sites it is on the one that is lowest at a charge of +1, by 0.16 and 0.29 eV in PBEsol. Its other charges were started only there, and on another site its levels may differ.", "VASP then ran HSE06 on two of the defect's structures and on the perfect cell, with the atoms held. Those are the states that were stable in r²SCAN or might become so, and the hybrid hasn't tested any other charge. The valence-band top is the perfect cell's highest level, moved by r²SCAN's step from its k-point to the true top, and the gap of 1.3 eV is HSE06's by our DFT code.", "As the Fermi level rises through the gap, the defect's charge goes from +1 to 0. (+1/0) is shallow: no deeper state of its electron was found, and a hydrogen-like model with a calculated band mass of 0.57 free-electron masses binds it by roughly 0.032 eV. No negative state was found to be stable in the gap.", "Counting from the valence-band top, the study from r²SCAN's energies, in the same gap, has (+1/0) shallow, about 0.032 eV from the conduction-band bottom by a hydrogen-like model.", "At a charge of +1, it has 1 Sc at 2.18 Å and 2 Sr at 2.60 Å, where Se had 3 Sc at 2.74 Å and 2 Sr at 3.11 Å (of which 2 Sc are now 3.56 Å away), and lies 0.8 Å off the site.", "In HSE06 some of the charge is in a band at a charge of 0, so that state is left out.", "At a charge of −1 the extra electrons spread widely from each of the search's usual starting structures that settled in PBEsol, whose conduction band lies too low. So four distorted starting structures were relaxed again at a k-point where that band lies 0.22 eV higher. None gave a settled structure with those electrons localised in the gap. A DX centre isn't ruled out.", "These further numbers aren't settled. A state at a charge of 0 isn't counted, since some of the charge is in a band. If it is counted, then by HSE06's own states, at +1 and 0, (+1/0) lies 0.14 eV inside the conduction band. The energy of so spread an electron depends on the cell. At its one k-point, the perfect crystal's lowest empty level lies 0.47 eV above the conduction-band bottom, and the electron gains up to 0.12 eV by exchange with itself.", "The remaining notes are on the crystal's structure and ground state.", "The crystal lies 6 meV per atom above another structure of this formula, one from OQMD in space group Cmcm."], "on_the_method": {"known_error": "Twenty donors' levels were 0.13 eV from measured ones on average, but the eight deeper than 0.1 eV were 0.3 off and the worst 1.2."}}, "run_times": {"this_property": ["Our DFT code, r²SCAN single point (12 atoms, 36 k-points): 12 s on 4 vCPUs (AMD EPYC).", "Our DFT code, HSE06 single point with band energies (12 atoms, 48 k-points, bands at 1 k-point): 1.7 min on 16 vCPUs (AMD EPYC).", "Our DFT code, r²SCAN single point with band energies (12 atoms, 72 k-points, bands at 4 k-points): 20 s on 4 vCPUs (AMD EPYC).", "Our DFT code, r²SCAN DFPT Γ-point phonons, permittivity and Born charges with their ground state (12 atoms, 144 k-points, further k-points of its own for the field's response): 2.5 min on 16 vCPUs (AMD EPYC).", "pydefect, finite-size charge corrections, 13 runs: 2 to 3 s each on 4 vCPUs (AMD EPYC), summing to 35 s.", "Its runs, timed or not, include those on the perfect crystal, and the semilocal search for the defect's structures."]}}